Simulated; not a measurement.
{"formula": "CdFe2O4", "space_group": "Fd-3m", "property": "relaxed structure and ground state", "method": {"name": "revPBE", "program": "dft", "in_general": "The crystal is relaxed with density functional theory in a plane-wave PAW code, using revPBE, a GGA functional, with spin. DFT starts from a learned potential's guess (PET-MAD or PET-OMat) where that lies near the starting structure, and from the starting structure too where the guess goes far. A few collinear magnetic orders are tried wherever a moment survives, and the relaxation keeps the starting symmetry unless such an order lowers it. All this is at 0 K, for perfectly ordered crystals, without zero-point energy, spin–orbit coupling, a Hubbard U or long-range dispersion forces."}, "structure": {"origin_choice": 2, "cell": {"a": 8.852}, "sites": [["Cd", "8a", 0.125, 0.125, 0.125], ["Fe", "16d", 0.5, 0.5, 0.5], ["O", "32e", 0.268, 0.268, 0.268]], "relaxed_in": "revPBE", "starting_structure": "a calculated one from the Materials Project", "before_relaxation": {"space_group": "Fd-3m", "origin_choice": 2, "cell": {"a": 8.736}, "sites": [["Cd", "8a", 0.125, 0.125, 0.125], ["Fe", "16d", 0.5, 0.5, 0.5], ["O", "32e", 0.2672, 0.2672, 0.2672]]}}, "values": {"volume_Å3_per_atom": 12.39, "density_g_per_cm3": 5.52, "formation_energy_eV_per_atom": -1.04, "band_gap_eV": 0.61, "least_direct_gap_eV": 0.66, "magnetic_order": "antiferromagnetic", "net_spin_moment_μB_per_formula_unit": 0.0, "largest_atomic_spin_moment_μB": 3.69}, "notes_on_the_results": {"notes": ["Relaxed CdFe₂O₄: space group Fd-3m, 14 atoms in the primitive cell, 12.39 Å³ per atom, 5.52 g/cm³", "Neighbours: Cd has 4 O at 2.19 Å [CdO₄ tetrahedron]. Fe has 6 O at 2.07 Å [FeO₆ octahedron, angles 81 to 99°]. O has 3 Fe at 2.07 Å and 1 Cd at 2.19 Å. The shortest Fe–Fe distance is 3.13 Å, Cd–Fe 3.67 Å and Cd–Cd 3.83 Å.", "Formation energy: −1.040 eV per atom, from hcp Cd (space group P6_3/mmc), ferromagnetic bcc Fe (space group Im-3m) and O₂ molecules.", "Magnetism: antiferromagnetic, with no net moment. Spins are opposed in 2/3 of the Fe–Fe pairs at 3.13 Å. The spins form (210) layers 1.0 Å apart, two up and two down. The moments within atomic spheres, whose radii are about 0.4 of each atom's shortest bond and so grow with it, are Fe ±3.69, O ±0.08 μB.", "This is the lowest state found from six collinear starts. On the structure relaxed from parallel spins, rougher runs with fewer k-points give the states these energies in meV per Fe, by the share of Fe–Fe pairs that are opposed: this order (2/3 at 3.14 Å and 1/3 at 5.44 Å), −134; 2/3 at 3.14 Å and 2/3 at 5.44 Å, −124; half at 3.14 Å and half at 5.44 Å, −94; 1/3 at 3.14 Å and 2/3 at 5.44 Å, −87; parallel, 0. With each relaxed and with the full k-points, this state lies 145 meV per Fe below parallel spins. The list leaves out the state without moments, which lies at +843. In the list, the state at 0 is a metal.", "This order strains the crystal by up to 1.1% and shifts atoms by up to 0.01 Å, which is averaged out in the structure above. Before that averaging, Fe has 6 O (4 at 2.06 and 2 at 2.08 Å).", "Band gap (revPBE): 0.61 eV, indirect. The least direct gap is 0.66 eV. That is in the zone of the magnetic cell, which is twice as large as the crystal's primitive cell and folds its bands."]}, "run_times": {"this_calculation": ["revPBE single point, 12 runs: from 5 s (14 atoms, 4×4×4 k-mesh, spin-polarised) to 44 s (28 atoms, 108 k-points, spin-polarised) on 4 vCPUs, summing to 3.3 min.", "revPBE relaxation, 2 runs (14 atoms, 6×6×6 k-mesh): 11 s (6 steps) and 15 s (spin-polarised, 5 steps) on 4 vCPUs.", "revPBE relaxation, 3 runs (28 atoms, spin-polarised): from 27 s (64 k-points, 5 steps) to 43 s (108 k-points, 6 steps) on 16 vCPUs, summing to 99 s.", "revPBE single point with band energies, 3 runs (28 atoms, 108 k-points, spin-polarised): from 19 s (bands at 6 k-points) to 57 s (bands at 62 k-points) on 16 vCPUs (Intel Xeon), summing to 1.7 min.", "Together these used 68 vCPU-minutes."]}}